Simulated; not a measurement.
{"formula": "Hf4In5Al", "space_group": "P4/m", "property": "relaxed structure and formation energy", "method": {"name": "r²SCAN", "program": "dft", "known_error": "On alloys and other crystals with few anions or none in our tests, it missed measured formation enthalpies by 0.05 eV per atom and volumes by 1.5% on average. Its competing phases and elements may have used any of our builds. Put on one zero, their energies agreed within 0.13 meV per atom in nine of ten, but about one magnetic run in fifty ended in another state."}, "notes": ["A learned potential took the relaxation's first steps, and DFT finished it. No distortion of lower symmetry was looked for, except any that an order of spins or orbitals brings, so the crystal may be unstable against one.", "The values with spin–orbit coupling rest on a further run, with no atom moved. All the others leave it out.", "The hull is built from a list of measured and predicted phases of these elements, in the same method. Most of those were relaxed by a learned potential and then loosely by DFT, which in a few left the potential's cell as it was.", "In our tests the cohesive energies of 22 transition metals missed by 0.4 eV per atom on average, and a compound carries its elements' errors in proportion.", "The states at the Fermi level are averaged over about 0.1 eV.", "A label such as In1 counts that element's sites, in the structure's order.", "The formation energy is relative to hcp Hf, tetragonal In and fcc Al.", "Our list of phases has no other structure of this formula, so none was compared."], "structure": {"cell": {"a": 6.83, "c": 4.493}, "sites": [["Hf", "4j", 0.1259, 0.3049, 0], ["In", "1b", 0, 0, 0.5], ["In", "4k", 0.1925, 0.6009, 0.5], ["Al", "1c", 0.5, 0.5, 0]], "relaxed_in": "r²SCAN", "before_relaxation": {"source": "a calculated one, made by putting other elements into a structure from the Materials Project or the Crystallography Open Database and relaxing it with the learned potential PET-OMat", "space_group": "P4/m", "cell": {"a": 6.852, "c": 4.547}, "sites": [["Hf", "4j", 0.1238, 0.3055, 0], ["In", "1b", 0, 0, 0.5], ["In", "4k", 0.1932, 0.6013, 0.5], ["Al", "1c", 0.5, 0.5, 0]]}}, "values": {"formation_energy_eV_per_atom": -0.268, "energy_above_hull_meV_per_atom": 30, "cohesive_energy_eV_per_atom": 4.37, "band_gap_eV": 0.0, "states_at_fermi_level_per_eV_per_atom": 0.47, "unenhanced_sommerfeld_coefficient_mJ_per_K2_per_mol_of_atoms": 1.1, "density_g_per_cm3": 10.42, "volume_Å3_per_atom": 20.96, "magnetic_order": "none", "formation_energy_with_spin_orbit_eV_per_atom": -0.271, "band_gap_with_spin_orbit_eV": 0.0, "states_at_fermi_level_with_spin_orbit_per_eV_per_atom": 0.48, "dimensions_of_bonding": 3, "is_polar": false, "nearest_neighbours_Å": {"Hf–Al": 2.88, "In–In": 2.97}, "neighbours": {"Hf": "1 Al at 2.88 Å, 8 In at 3.02 to 3.19 Å and 3 Hf (1 at 3.17 and 2 at 3.19 Å) [cuboctahedron]", "In1": "4 In at 3.03 Å and 8 Hf at 3.18 Å [cuboctahedron]", "In2": "4 In (1 at 2.97, 1 at 3.03 and 2 at 3.13 Å), 6 Hf (2 at 3.02, 2 at 3.06 and 2 at 3.19 Å) and 2 Al at 3.15 Å [cuboctahedron]", "Al": "4 Hf at 2.88 Å and 8 In at 3.15 Å [cuboctahedron]"}, "lowest_mixture_of_other_formulas": [{"formula": "Hf2In5", "space_group": "P4/mbm", "share_of_atoms": 0.544, "formation_energy_eV_per_atom": -0.251, "structure_is_from": "the Materials Project"}, {"formula": "Hf4Al3", "space_group": "P6/mmm", "share_of_atoms": 0.233, "formation_energy_eV_per_atom": -0.446, "structure_is_from": "the Materials Project"}, {"formula": "HfIn", "space_group": "P4/mmm", "share_of_atoms": 0.222, "formation_energy_eV_per_atom": -0.257, "structure_is_by_analogy": true}], "energy_above_that_mixture_meV_per_atom": 30}, "notes_on_the_results": {"notes": ["No lower state came from starting with parallel spins."]}, "run_times": {"relaxation_and_ground_state": ["r²SCAN single point, 5 runs (10 atoms): from 11 s (144 k-points, light settings) to 20 s (144 k-points, spin-polarised, light settings) on 4 vCPUs (AMD EPYC), summing to 83 s.", "r²SCAN relaxation (10 atoms, 180 k-points, 5 steps): 10 s on 16 vCPUs (AMD EPYC).", "r²SCAN single point with band energies (10 atoms, 192 k-points, bands at 163 k-points): 11 s on 16 vCPUs (AMD EPYC).", "r²SCAN single point with density of states (10 atoms, 108 k-points, 864-point k-mesh for the density of states): 12 s on 16 vCPUs (AMD EPYC).", "r²SCAN+SOC single point with density of states (10 atoms, 108 k-points, 864-point k-mesh for the density of states): 25 s on 16 vCPUs (AMD EPYC).", "Together these used 21 vCPU-minutes."]}}